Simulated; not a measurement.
{"formula": "Ru2MnSi", "space_group": "Fm-3m", "property": "relaxed structure and ground state", "method": {"name": "optB86b-vdW", "program": "VASP 6.6.1", "in_general": "The crystal is relaxed with density functional theory in VASP, a plane-wave PAW code, using optB86b-vdW, a nonlocal van der Waals functional, with spin. DFT starts from a learned potential's guess (PET-MAD or PET-OMat) where that lies near the starting structure, and from the starting structure too where the guess goes far. A few collinear magnetic orders are tried wherever a moment survives, and the relaxation keeps the starting symmetry unless such an order lowers it. All this is at 0 K, for perfectly ordered crystals, without zero-point energy, spin–orbit coupling or a Hubbard U. VASP gives the energies, forces and stresses, and our own optimiser moves the atoms and the cell, with the stress corrected for the finite cutoff.", "caveats": ["This functional's exchange is a GGA's, which makes a magnetic insulator's gap far too narrow, or closes it. In our test rev-vdW-DF2 gave NiCl₂ 1.0 eV, where HSE06 gave 4.2."]}, "notes": ["This functional's exchange is a GGA's, which makes a magnetic insulator's gap far too narrow, or closes it. In our test rev-vdW-DF2 gave NiCl₂ 1.0 eV, where HSE06 gave 4.2."], "values": {"volume_Å3_per_atom": 12.72, "density_g_per_cm3": 9.31, "formation_energy_eV_per_atom": -0.437, "band_gap_eV": 0.0, "magnetic_order": "antiferromagnetic", "net_spin_moment_μB_per_formula_unit": 0.0, "largest_atomic_spin_moment_μB": 2.92}, "structure": {"cell": {"a": 5.882}, "sites": [["Ru", "8c", 0.25, 0.25, 0.25], ["Mn", "4a", 0, 0, 0], ["Si", "4b", 0.5, 0.5, 0.5]], "relaxed_in": "optB86b-vdW", "starting_structure": "a calculated one from the Materials Cloud three-dimensional crystals database, as copied in the data set Massive Atomic Diversity", "before_relaxation": {"space_group": "Fm-3m", "cell": {"a": 5.844}, "sites": [["Ru", "8c", 0.25, 0.25, 0.25], ["Mn", "4a", 0, 0, 0], ["Si", "4b", 0.5, 0.5, 0.5]]}}, "notes_on_the_results": {"notes": ["Relaxed Ru₂MnSi: space group Fm-3m, 4 atoms in the primitive cell, 12.72 Å³ per atom, 9.31 g/cm³", "Neighbours: Ru has 4 Mn at 2.55 Å, 4 Si at 2.55 Å and 6 Ru at 2.94 Å. Mn has 8 Ru at 2.55 Å and 6 Si at 2.94 Å. Si has 8 Ru at 2.55 Å and 6 Mn at 2.94 Å.", "Formation energy: −0.437 eV per atom, from hcp Ru (space group P6_3/mmc), antiferromagnetic γ-Mn (space group I4/mmm, not its usual form) and Si (space group Fd-3m).", "Magnetism: antiferromagnetic, with no net moment. Spins are opposed in half of the Mn–Mn pairs at 4.16 Å and in all at 5.88 Å. The spins form alternating (111) layers, 3.4 Å apart. The moments within atomic spheres, whose radii are about 0.4 of each atom's shortest bond and so grow with it, are Ru ±0.08, Mn ±2.92 μB.", "This is the lowest state found from five collinear starts. On the structure relaxed from parallel spins, rougher runs with fewer k-points give the states these energies in meV per Mn, by the share of Mn–Mn pairs that are opposed: this order (half at 4.16 Å and all at 5.88 Å), −41; parallel, 0; 2/3 at 4.16 Å and none at 5.88 Å, +52; 2/3 at 4.16 Å and 1/3 at 5.88 Å, +67. With each relaxed and with the full k-points, this state lies 40 meV per Mn below parallel spins. The list leaves out the state without moments, which lies at +1018.", "Band gap (optB86b-vdW): none, so it is a metal. The density of states at the Fermi level, averaged over about 0.1 eV, is 0.60 per eV per atom."]}, "run_times": {"this_calculation": ["VASP, optB86b-vdW single point, 7 runs: from 24 s (4 atoms, 5×5×5 k-mesh, spin-polarised, light settings) to 2.9 min (8 atoms, 500 k-points, spin-polarised) on 16 vCPUs, summing to 9.2 min.", "VASP, optB86b-vdW single point (16 atoms, 128 k-points, spin-polarised, light settings): 2.8 min on 32 vCPUs (Intel Xeon).", "The learned potential PET-OMat, finite-difference Hessian to precondition DFT's relaxation, 4 runs: from 7 s (4 atoms) to 8 s (8 atoms) on 4 vCPUs (Intel Xeon), summing to 31 s.", "VASP, optB86b-vdW relaxation, 4 runs (spin-polarised): from 2.0 min (4 atoms, 7×7×7 k-mesh, 3 steps) to 5.8 min (8 atoms, 196 k-points, 4 steps) on 16 vCPUs (AMD EPYC), summing to 17 min.", "VASP, optB86b-vdW single point with band energies (8 atoms, 500 k-points, bands at 150 k-points, spin-polarised): 3.5 min on 16 vCPUs (AMD EPYC).", "Together these used 9.4 vCPU-hours."]}}